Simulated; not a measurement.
{"formula": "Li8TaNb7O24", "space_group": "R3", "property": "vacancy", "of": {"defect": "Ta vacancy", "charge": 0}, "method": {"name": "r²SCAN supercell, relaxed in a fixed cell", "program": "dft", "known_error": "In 25 pure metals the vacancy's energy was 0.3 eV from the measured one on average and up to 1.1 eV off, and five vacancies other than O's in compounds with a gap were 0.2 to 1.1 eV too low; no alloy or metallic compound was checked, and of magnetic compounds only two oxides, whose O vacancies were 0.3 and 0.9 eV too high."}, "notes": ["It is in a supercell of 80 atoms that repeats every 10.3 Å.", "In the compound the chemical potential of Ta is at most its element's, and wherever it is lower, the vacancy costs less by as much.", "Only the neutral defect was calculated, though in a crystal with a gap a charged one may cost less.", "The values leave out spin–orbit coupling.", "The remaining notes are on the crystal's structure and ground state.", "In a wide-gap oxide of Ti, V, Nb, Ta, Mo or W, the gap in r²SCAN is typically 0 to 15% below the measured edge of absorption, by our tests."], "structure": {"cell": {"a": 10.274, "c": 13.874}, "sites": [["Li", "3a", 0, 0, 0], ["Li", "3a", 0, 0, 0.4978], ["Li", "9b", 0.0001, 0.4999, 0.4984], ["Li", "9b", 0.1666, 0.8326, 0.3323], ["Ta", "3a", 0, 0, 0.7836], ["Nb", "3a", 0, 0, 0.2802], ["Nb", "9b", 0.0021, 0.5017, 0.281], ["Nb", "9b", 0.1666, 0.8334, 0.1135], ["O", "9b", 0.0222, 0.1717, 0.2171], ["O", "9b", 0.022, 0.3508, 0.7168], ["O", "9b", 0.0225, 0.6721, 0.2174], ["O", "9b", 0.0237, 0.8515, 0.7173], ["O", "9b", 0.1494, 0.4777, 0.217], ["O", "9b", 0.1497, 0.6719, 0.7173], ["O", "9b", 0.1616, 0.0185, 0.8834], ["O", "9b", 0.1615, 0.1445, 0.3839]], "relaxed_in": "r²SCAN", "starting_structure": "an ordered model of a disordered alloy, made by putting other elements into a structure from the Materials Project or the Crystallography Open Database and relaxing it with the learned potential PET-OMat"}, "values": {"formation_energy_with_its_atom_put_in_its_element_eV": 14.63, "the_same_with_no_atom_moved_eV": 20.39, "element_as": "bcc Ta (space group Im-3m)", "change_of_net_moment_muB": 1.0}, "ground_state": {"method": "r²SCAN", "program": "dft", "energy_above_hull_meV_per_atom": 0, "magnetic_order": "none"}, "notes_on_the_results": {"notes": ["Relaxing moves the nearest atoms: 6 O by between 0.94 Å inwards and 0.20 Å outwards. That counts only the distance from the site, and the whole move is up to 1.84 Å. The distances that shorten by 0.4 Å or more, to under 3.6 Å, are 2 O–O from 2.88 to 1.35 Å, 1 Nb–O from 4.61 to 3.26 Å, 1 Nb–O from 3.84 to 3.36 Å, 1 Li–O from 3.47 to 2.98 Å, 1 Li–O from 4.59 to 3.00 Å, 1 Li–O from 4.68 to 3.20 Å and 7 more, which may include new bonds.", "The crystal's gap in r²SCAN is 4.01 eV, and the vacancy leaves 1.0 electrons in it, about 0.5 eV above the valence band, and 1.0 empty states in it, about 2.2 eV above the valence band. Further filled levels lie up to about 0.1 eV above the valence band.", "A learned potential (PET-OMat) gave DFT its first guess. It also pushed the atoms around this vacancy to look for other minima, and found five low ones, of which DFT took the two lowest. One of those led DFT to the form that counts. Such a search can miss a still lower one. Six further starting structures for DFT had a new bond or two between the vacancy's anions. Those gave no clearly lower form. Also relaxed: the same site from a starting structure with bonded anions, 0.68 eV higher (its largest move is O's 1.75 Å, its shortest new contact is O–O at 1.30 Å and its highest filled level lies about 0.3 eV above the valence band); the same site from a starting structure with bonded anions, 1.15 eV higher (its largest move is O's 1.77 Å and its shortest new contact is O–O at 1.30 Å); the same site from a starting structure with bonded anions, 2.41 eV higher (its largest move is O's 1.11 Å, its shortest new contact is O–O at 1.32 Å and its highest filled level lies about 1.5 eV above the valence band); the same site from a starting structure with bonded anions, 3.04 eV higher; the same site from the undistorted crystal, 4.28 eV higher."]}, "run_times": {"this_property": ["The learned potential PET-OMat, relaxations of a supercell with a vacancy (79 atoms, 1 defect position): 2.1 min on 16 vCPUs (AMD EPYC).", "r²SCAN relaxation in a fixed cell, 19 runs (2×2×2 k-mesh): from 37 s (79 atoms, 9 steps) to 99 s (79 atoms, spin-polarised, 8 steps) on 16 vCPUs (AMD EPYC), summing to 22 min.", "r²SCAN single point, 22 runs: from 12 s (40 atoms, 50 k-points) to 1.7 min (79 atoms, 25 k-points, spin-polarised) on 16 vCPUs (AMD EPYC), summing to 15 min.", "r²SCAN single point (40 atoms, 16 k-points): 16 s on 4 vCPUs (AMD EPYC).", "Together these used 10 vCPU-hours.", "Its runs, timed or not, include those on the perfect crystal, but not any shared ones behind its element's energy."]}}